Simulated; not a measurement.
{"formula": "KEu(SeO3)2", "space_group": "C2/c", "property": "band gap", "method": {"name": "HSE06, without phonons or spin–orbit coupling", "program": "dft", "known_error": "We have no test on trivalent europium, whose empty 4f level may set the gap, and in our tests on three chalcogenides of divalent europium, whose gaps start from 4f levels, HSE06 was 1 to 1.5 eV narrower than the measured gap."}, "notes": ["HSE06 with spin–orbit coupling isn't set up here for magnets.", "Spin–orbit coupling, which is left out, splits a partly filled f shell, and may change this gap markedly.", "Coordinates of k are in the reciprocal axes of the conventional cell.", "The remaining notes are on the crystal's structure and ground state.", "r²SCAN puts Eu's filled 4f levels too high, which narrows the gap of a compound of divalent Eu or closes it, and its volume can be 5% too small. It also binds trivalent Eu too weakly, by about 0.6 eV for each Eu atom beyond its usual error, in our test against measurement.", "r²SCAN can choose the wrong magnetic order, or give one to a crystal that really has none."], "caution": "The crystal's structure or ground state is in some doubt; see the notes after the results.", "values": {"band_gap_eV": 2.43, "gap_type": "direct", "valence_top_at": "zone-boundary point k = (0, 1, 0)", "conduction_bottom_at": "zone-boundary point k = (0, 1, 0)", "least_direct_gap_eV": 2.43, "band_gap_with_spin_orbit_eV": null}, "structure": {"cell": {"a": 8.235, "b": 10.809, "c": 7.485, "beta": 102.61}, "sites": [["K", "4e", 0, 0.1617, 0.25], ["Eu", "4e", 0, 0.5683, 0.25], ["Se", "8f", 0.2056, 0.1236, 0.8258], ["O", "8f", 0.0852, 0.3852, 0.0679], ["O", "8f", 0.1874, 0.2664, 0.7316], ["O", "8f", 0.2175, 0.0267, 0.652]], "relaxed_in": "r²SCAN", "starting_structure": "a guess, made by putting other elements into another crystal's structure, and relaxing or resizing it with learned potentials"}, "ground_state": {"method": "r²SCAN", "program": "dft", "energy_above_hull_meV_per_atom": 0, "band_gap_eV": 0.41, "magnetic_order": "ferromagnetic", "kind_of_order_is_decided_in_this_method": false}, "notes_on_the_results": {"notes": ["Both edges belong to the majority spin.", "The conduction bands are as low at the zone-boundary point k = (0.5, 0.5, −0.5), to within 0.01 eV.", "The remaining notes are on the crystal's structure and ground state.", "Its Eu has a moment of about 6 μB, which marks it as trivalent, or nearly so. The real trivalent ion has no moment in its ground state, since its orbital moment, which is left out here, cancels its spin. r²SCAN also puts its one empty majority-spin 4f level at or just above the Fermi level, which closes any real gap or makes it far too narrow.", "The magnetic order is undecided, since the lowest states are too close to rank with confidence."]}, "run_times": {"this_property": ["HSE06 single point with band energies (20 atoms, 3×3×3 k-mesh, bands at 8 k-points, spin-polarised): 1.8 min on 16 vCPUs (Intel Xeon)."]}}